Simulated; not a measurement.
{"formula": "Cs3CaGe2Cl9", "space_group": "P-3m1", "property": "Bader charges", "method": {"name": "r²SCAN+rVV10, with Bader's analysis of the density", "program": "our DFT code", "known_error": "In our tests on over 100 crystals, our DFT code's and VASP's mean charges of an element differed by 0.01 e in the median, and by about 0.3 e at most, in perchlorates, where our DFT code's match a calculation with all the electrons."}, "notes": ["Sites are numbered by element in the order of the structure's list, and are given only where an element's atoms differ by 0.05 e or more.", "A Bader charge is not an oxidation state: in a salt it's usually smaller, and in an alloy it also counts how the atoms share the space.", "Our own script averages the atoms' charges, and gives any maximum of the density on a bond between two like atoms of a non-metal or metalloid to those atoms.", "The remaining notes are on the crystal's structure and ground state.", "The gap of a halide in r²SCAN+rVV10 is typically 25 to 35% too narrow, by our tests."], "structure": {"cell": {"a": 7.484, "c": 9.166}, "sites": [["Cs", "1a", 0, 0, 0], ["Cs", "2d", "1/3", "2/3", 0.3319], ["Ca", "1b", 0, 0, 0.5], ["Ge", "2d", "1/3", "2/3", 0.8378], ["Cl", "3e", 0.5, 0, 0], ["Cl", "6i", 0.1689, 0.8311, 0.6695]], "relaxed_in": "r²SCAN+rVV10", "starting_structure": "a calculated one from the Alexandria database"}, "values": {"mean_charges_e": {"Cs": 0.88, "Ca": 1.57, "Ge": 1.2, "Cl": -0.74}, "charges_of_unlike_sites_e": {"Cl1": -0.69, "Cl2": -0.76}, "mean_basin_volumes_Å3": {"Cs": 38.0, "Ca": 12.6, "Ge": 15.6, "Cl": 31.9}}, "ground_state": {"method": "r²SCAN+rVV10", "program": "our DFT code", "energy_above_hull_meV_per_atom": 28, "magnetic_order": "none"}, "run_times": {"this_property": ["Our DFT code, r²SCAN+rVV10 single point with Bader charges (15 atoms, 100 k-points): 48 s on 4 vCPUs (Intel Xeon)."]}}